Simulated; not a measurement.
{"formula": "Ca2ScAu2", "space_group": "P4/mbm", "property": "relaxed structure and formation energy", "method": {"name": "r²SCAN", "program": "our DFT code", "known_error": "On alloys and other crystals with few anions or none in our tests, it missed measured formation enthalpies by 0.05 eV per atom and volumes by 1.5% on average. Its competing phases and elements may have used any of our builds. Put on one zero, their energies agreed within 0.13 meV per atom in nine of ten, but about one magnetic run in fifty ended in another state."}, "notes": ["A learned potential took the relaxation's first steps, and DFT finished it. No distortion of lower symmetry was looked for, except any that an order of spins or orbitals brings, so the crystal may be unstable against one.", "The values with spin–orbit coupling rest on a further run, with no atom moved. All the others leave it out. In our tests on six compounds, our DFT code and VASP differed by 0.01 eV per atom on average in the coupling's effect on the formation energy.", "The hull is built from a list of measured and predicted phases of these elements, in the same method. Most of those were relaxed by a learned potential and then loosely by DFT, which in a few left the potential's cell as it was.", "In our tests the cohesive energies of 22 transition metals missed by 0.4 eV per atom on average, and a compound carries its elements' errors in proportion.", "The states at the Fermi level are averaged over about 0.1 eV.", "The formation energy is relative to fcc Ca, hcp Sc (ferromagnetic in r²SCAN, unlike the real metal; the moments lower that metal by about 40 meV per Sc atom) and fcc Au.", "Our list of phases has no other structure of this formula, so none was compared."], "structure": {"cell": {"a": 7.475, "c": 4.452}, "sites": [["Ca", "4g", 0.1669, 0.6669, 0], ["Sc", "2b", 0, 0, 0.5], ["Au", "4h", 0.3619, 0.8619, 0.5]], "relaxed_in": "r²SCAN", "before_relaxation": {"source": "a calculated one from the Alexandria database", "space_group": "P4/mbm", "cell": {"a": 7.562, "c": 4.425}, "sites": [["Ca", "4g", 0.1661, 0.6661, 0], ["Sc", "2b", 0, 0, 0.5], ["Au", "4h", 0.3607, 0.8607, 0.5]]}}, "values": {"formation_energy_eV_per_atom": -0.673, "energy_above_hull_meV_per_atom": 86, "cohesive_energy_eV_per_atom": 3.68, "band_gap_eV": 0.0, "states_at_fermi_level_per_eV_per_atom": 0.69, "unenhanced_sommerfeld_coefficient_mJ_per_K2_per_mol_of_atoms": 1.63, "density_g_per_cm3": 6.93, "volume_Å3_per_atom": 24.88, "magnetic_order": "none", "formation_energy_with_spin_orbit_eV_per_atom": -0.692, "band_gap_with_spin_orbit_eV": 0.0, "states_at_fermi_level_with_spin_orbit_per_eV_per_atom": 0.63, "dimensions_of_bonding": 3, "is_polar": false, "nearest_neighbours_Å": {"Sc–Au": 2.9, "Ca–Au": 3.03}, "neighbours": {"Ca": "6 Au (2 at 3.03 and 4 at 3.19 Å), 1 Ca at 3.53 Å and 4 Sc at 3.57 Å", "Sc": "4 Au at 2.90 Å and 8 Ca at 3.57 Å [distorted cuboctahedron]", "Au": "2 Sc at 2.90 Å, 1 Au at 2.92 Å and 6 Ca (2 at 3.03 and 4 at 3.19 Å)"}, "lowest_mixture_of_other_formulas": [{"formula": "Ca5Au4", "space_group": "P2_1/c", "share_of_atoms": 0.45, "formation_energy_eV_per_atom": -0.795, "structure_is_from": "the Materials Project"}, {"formula": "Sc2Au", "space_group": "Pnma", "share_of_atoms": 0.3, "formation_energy_eV_per_atom": -0.715, "structure_is_from": "the Materials Project"}, {"formula": "Ca3Au2", "space_group": "R-3", "share_of_atoms": 0.25, "formation_energy_eV_per_atom": -0.747, "structure_is_by_analogy": true}], "energy_above_that_mixture_meV_per_atom": 86}, "notes_on_the_results": {"notes": ["No lower state came from starting with parallel or opposed spins."]}, "run_times": {"relaxation_and_ground_state": ["The learned potential PET-MAD, first guess at the structure, which DFT may not use (10 atoms): 13 s on 4 vCPUs (AMD EPYC).", "Our DFT code, r²SCAN single point, 9 runs: from 10 s (10 atoms, 128 k-points, light settings) to 66 s (20 atoms, 64 k-points, spin-polarised, light settings) on 4 vCPUs (Intel Xeon), summing to 4.1 min.", "Our DFT code, r²SCAN single point (20 atoms, 64 k-points, spin-polarised, light settings): 19 s on 16 vCPUs (Intel Xeon).", "Our DFT code, r²SCAN relaxation (10 atoms, 160 k-points, 4 steps): 12 s on 16 vCPUs (Intel Xeon).", "Our DFT code, r²SCAN single point with band energies (10 atoms, 180 k-points, bands at 118 k-points): 10 s on 16 vCPUs (Intel Xeon).", "Our DFT code, r²SCAN single point with density of states (10 atoms, 108 k-points, 864-point k-mesh for the density of states): 29 s on 4 vCPUs (Intel Xeon).", "Our DFT code, r²SCAN+SOC single point with density of states (10 atoms, 108 k-points, 864-point k-mesh for the density of states): 47 s on 16 vCPUs (Intel Xeon).", "Together these used 43 vCPU-minutes."]}}